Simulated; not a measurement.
{"formula": "La2Co2PdP4", "space_group": "P-4m2", "property": "altermagnetism and spin splitting", "method": {"name": "r²SCAN", "program": "dft", "known_error": "Its classing of a given order agreed with a second analysis for all 137 antiferromagnets in our tests, so it is as sure as the calculated order and structure."}, "notes": ["The remaining notes are on the crystal's structure and ground state.", "r²SCAN puts the magnetic metals Cr, Fe and Co too low in energy beside many of their compounds, so one that has been made can seem unstable, most of all where that element is among its competing phases.", "r²SCAN can give a metal moments that are too large, or that the real one lacks, and can choose the wrong order."], "caution": "The crystal's structure or ground state is in some doubt; see the notes after the results.", "values": {"is_altermagnet": false, "largest_spin_moment_within_a_sphere_μB": 0.99}, "structure": {"cell": {"a": 4.029, "c": 9.662}, "sites": [["La", "2g", 0, 0.5, 0.2552], ["Co", "1a", 0, 0, 0], ["Co", "1b", 0.5, 0.5, 0], ["Pd", "1c", 0.5, 0.5, 0.5], ["P", "2g", 0, 0.5, 0.6436], ["P", "2g", 0, 0.5, 0.8883]], "relaxed_in": "r²SCAN", "starting_structure": "a calculated one, made by putting other elements into a structure from the Materials Project or the Crystallography Open Database and relaxing it with the learned potential PET-OMat"}, "ground_state": {"method": "r²SCAN", "program": "dft", "energy_above_hull_meV_per_atom": 62, "magnetic_order": "antiferromagnetic", "kind_of_order_is_decided_in_this_method": false}, "notes_on_the_results": {"notes": ["In the calculated order, spins are parallel out to 9.01 Å, and opposed in all of the Co1–Co1 pairs at 9.66 Å and in all of the Co2–Co2 pairs at 9.66 Å. An element's sites are numbered as they come in the structure. The real crystal's pattern can be another.", "It isn't an altermagnet, since a translation takes one spin's atoms to the other's, which makes the two spins' bands the same at every k-point. None of the orders that were searched is one.", "The remaining notes are on the crystal's structure and ground state.", "The magnetic order is undecided, since the lowest states are too close to rank with confidence."]}}